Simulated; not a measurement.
{"formula": "Ba3AgAu3", "space_group": "Imm2", "property": "relaxed structure and formation energy", "method": {"name": "r²SCAN", "program": "dft", "known_error": "On alloys and other crystals with few anions or none in our tests, it missed measured formation enthalpies by 0.05 eV per atom and volumes by 1.5% on average. Its competing phases and elements may have used any of our builds. Put on one zero, their energies agreed within 0.13 meV per atom in nine of ten, but about one magnetic run in fifty ended in another state."}, "notes": ["A learned potential took the relaxation's first steps, and DFT finished it. No distortion of lower symmetry was looked for, except any that an order of spins or orbitals brings, so the crystal may be unstable against one.", "The values with spin–orbit coupling rest on a further run, with no atom moved. All the others leave it out.", "The hull is built from a list of measured and predicted phases of these elements, in the same method. Most of those were relaxed by a learned potential and then loosely by DFT, which in a few left the potential's cell as it was.", "In our tests the cohesive energies of 22 transition metals missed by 0.4 eV per atom on average, and a compound carries its elements' errors in proportion.", "The states at the Fermi level are averaged over about 0.1 eV.", "A label such as Ba1 counts that element's sites, in the structure's order.", "The formation energy is relative to bcc Ba, fcc Ag and fcc Au.", "Our list of phases has no other structure of this formula, so none was compared."], "structure": {"cell": {"a": 4.485, "b": 4.707, "c": 21.294}, "sites": [["Ba", "2a", 0, 0, 0], ["Ba", "2a", 0, 0, 0.3652], ["Ba", "2b", 0, 0.5, 0.1782], ["Ag", "2b", 0, 0.5, 0.7471], ["Au", "2a", 0, 0, 0.5337], ["Au", "2a", 0, 0, 0.8264], ["Au", "2b", 0, 0.5, 0.6171]], "relaxed_in": "r²SCAN", "before_relaxation": {"source": "a calculated one from the Alexandria database", "space_group": "Imm2", "cell": {"a": 4.53, "b": 4.761, "c": 21.44}, "sites": [["Ba", "2a", 0, 0, 0], ["Ba", "2a", 0, 0, 0.3667], ["Ba", "2b", 0, 0.5, 0.1793], ["Ag", "2b", 0, 0.5, 0.7481], ["Au", "2a", 0, 0, 0.5346], ["Au", "2a", 0, 0, 0.8279], ["Au", "2b", 0, 0.5, 0.6173]]}}, "values": {"formation_energy_eV_per_atom": -0.68, "energy_above_hull_meV_per_atom": 19, "cohesive_energy_eV_per_atom": 3.43, "band_gap_eV": 0.0, "states_at_fermi_level_per_eV_per_atom": 0.65, "unenhanced_sommerfeld_coefficient_mJ_per_K2_per_mol_of_atoms": 1.54, "density_g_per_cm3": 8.21, "volume_Å3_per_atom": 32.11, "magnetic_order": "none", "formation_energy_with_spin_orbit_eV_per_atom": -0.672, "band_gap_with_spin_orbit_eV": 0.0, "states_at_fermi_level_with_spin_orbit_per_eV_per_atom": 0.62, "dimensions_of_bonding": 3, "is_polar": true, "nearest_neighbours_Å": {"Ag–Au": 2.77, "Au–Au": 2.95, "Ba–Au": 3.33}, "neighbours": {"Ba1": "7 Au (4 at 3.33, 2 at 3.35 and 1 at 3.70 Å) and 8 Ba (4 at 4.34, 2 at 4.47 and 2 at 4.49 Å)", "Ba2": "5 Au (4 at 3.35 and 1 at 3.59 Å), 2 Ag at 3.37 Å and 4 Ba at 4.34 Å", "Ba3": "8 Au (4 at 3.50, 2 at 3.81 and 2 at 3.87 Å) and 4 Ag at 3.57 Å", "Ag": "3 Au (1 at 2.77 and 2 at 2.90 Å) and 6 Ba (2 at 3.37 and 4 at 3.57 Å)", "Au1": "2 Au at 2.95 Å (106° apart) and 7 Ba (4 at 3.33, 1 at 3.59 and 2 at 3.81 Å)", "Au2": "2 Ag at 2.90 Å (109° apart) and 7 Ba (4 at 3.35, 1 at 3.70 and 2 at 3.87 Å)", "Au3": "1 Ag at 2.77 Å, 2 Au at 2.95 Å and 6 Ba (2 at 3.35 and 4 at 3.50 Å)"}, "lowest_mixture_of_other_formulas": [{"formula": "BaAu", "space_group": "Pnma", "share_of_atoms": 0.571, "formation_energy_eV_per_atom": -0.789, "structure_is_from": "the Materials Project"}, {"formula": "BaAgAu", "space_group": "P-6m2", "share_of_atoms": 0.429, "formation_energy_eV_per_atom": -0.58, "structure_is_from": "OQMD"}], "energy_above_that_mixture_meV_per_atom": 19}, "notes_on_the_results": {"notes": ["The relaxed crystal is itself among the listed phases, one from Alexandria.", "No lower state came from starting with parallel or opposed spins."]}, "run_times": {"relaxation_and_ground_state": ["The learned potential PET-MAD, first guess at the structure, which DFT may not use (7 atoms): 11 s on 4 vCPUs (AMD EPYC).", "r²SCAN single point, 10 runs (7 atoms): from 14 s (48 k-points, spin-polarised) to 37 s (432 k-points) on 4 vCPUs (AMD EPYC), summing to 3.7 min.", "r²SCAN single point, 2 runs (14 atoms, spin-polarised, light settings): 27 s (72 k-points) and 29 s (120 k-points) on 16 vCPUs (AMD EPYC).", "r²SCAN relaxation (7 atoms, 240 k-points, 6 steps): 14 s on 16 vCPUs (AMD EPYC).", "r²SCAN single point with band energies (7 atoms, 200 k-points, bands at 220 k-points): 16 s on 16 vCPUs (AMD EPYC).", "r²SCAN single point with density of states (7 atoms, 144 k-points, 1,152-point k-mesh for the density of states): 19 s on 16 vCPUs (AMD EPYC).", "r²SCAN+SOC single point with density of states (7 atoms, 144 k-points, 1,152-point k-mesh for the density of states): 55 s on 16 vCPUs (AMD EPYC).", "Together these used 58 vCPU-minutes."]}}